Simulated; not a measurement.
{"formula": "FeNi4Al5", "space_group": "P4/mmm", "property": "magnetic moments under pressure", "method": {"name": "r²SCAN, from cells of slightly less and more volume with the shape and atoms relaxed, at 0 K", "program": "dft", "known_error": "In our tests of r²SCAN on three strongly magnetic metals, the net moment's fall with pressure was within 12% of the measured one in two of them, but three times too small in YFe₂, and in 29 crystals whose d ln m/d ln V was 1 or more, another meta-GGA found no magnetic order in half, and typically differed by a factor of two in the rest."}, "notes": ["The remaining notes are on the crystal's structure and ground state.", "r²SCAN puts the magnetic metals Cr, Fe and Co too low in energy beside many of their compounds, so one that has been made can seem unstable, most of all where that element is among its competing phases.", "r²SCAN can give a metal moments that are too large, or that the real one lacks, and can choose the wrong order."], "caution": "The crystal's structure or ground state is in some doubt; see the notes after the results.", "values": {"log_moment_slope_with_log_volume": 1.98, "hydrostatic_bulk_modulus_GPa": 157}, "structure": {"cell": {"a": 2.851, "c": 14.664}, "sites": [["Fe", "1a", 0, 0, 0], ["Ni", "2g", 0, 0, 0.2053], ["Ni", "2g", 0, 0, 0.4015], ["Al", "1d", 0.5, 0.5, 0.5], ["Al", "2h", 0.5, 0.5, 0.1067], ["Al", "2h", 0.5, 0.5, 0.3038]], "relaxed_in": "r²SCAN", "starting_structure": "a calculated one from the Alexandria database"}, "ground_state": {"method": "r²SCAN", "program": "dft", "energy_above_hull_meV_per_atom": 23, "magnetic_order": "antiferromagnetic"}, "notes_on_the_results": {"notes": ["With 2% less and more volume (steps of 0.02 in ln V), and the shape and atoms relaxed, in the same magnetic order, the pressure changes by +3.25 and −3.03 GPa, which is a bulk modulus of 157 GPa. Each 1% of volume changes a by 0.27% and c by 0.45%.", "The integral of the spin density's size, which is 0.27 μB per atom, changes by −4.22% when squeezed and by +3.72% when stretched, so d ln m/d ln V is 1.98.", "The remaining notes are on the crystal's structure and ground state.", "In its magnetic order, a distortion strains the crystal by up to 1.4%, which is averaged out in the structure that is given."]}, "run_times": {"this_property": ["r²SCAN relaxation in a fixed cell, 8 runs (20 atoms, 360 k-points, spin-polarised): from 23 s (2 steps) to 51 s (4 steps) on 16 vCPUs (AMD EPYC), summing to 5.0 min."]}}